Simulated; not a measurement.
{"formula": "MnPt2Zn6", "space_group": "C2/m", "property": "orbital make-up of the electronic states", "method": {"name": "r²SCAN, with Löwdin's projections of the states", "program": "our DFT code", "known_error": "In our tests on 61 crystals, our DFT code and VASP agreed within 0.05 eV on a centre and 1 point on a share nine times in ten, but another choice of orbitals often changes a share by 10 to 60% of itself, and typically moves a centre by 0.1 eV, or by 0.3 for an early metal's d and 0.7 for a metal's p."}, "notes": ["Our DFT code projects the states on free atoms' orbitals, made orthogonal by Löwdin's method, and our own script averages over energy, so counts and shares are approximate.", "A shell's centre is the mean energy of the middle 80% of its filled states, over all its element's atoms, and its marks are the means around their 10% and 90% points. Its count includes its share of the bonds, so a formally empty shell has one too.", "In our tests against measurement (in arXiv:1505.05245 and arXiv:2007.11150), r²SCAN put the d states of Zn and Cd 1.6 to 3.2 eV too high.", "Energies are from the Fermi level, and states are counted down to −12 eV, or −17 for Zn 3d. A shell may have gaps between its marks, so its centre is a mean and needn't be a level. Weight in a distant band can pull a mark far out, and the centre too.", "Densities of states are of both spins, and are converged to about 5%, except beside narrow peaks and in dips. Those at the Fermi level are averaged over about 0.1 eV, so beside a steep edge they take in its tail.", "These states are calculated without spin–orbit coupling, which would split Pt 5d.", "The remaining notes are on the crystal's structure and ground state.", "r²SCAN can give a metal moments that are too large, or that the real one lacks, and can choose the wrong order."], "caution": "Some of these results are doubtful; see the notes after them.", "values": {"filled_shells": {"Mn 3d": {"electrons_per_atom": 5.6, "centre_eV": -3.41, "lower_mark_eV": -5.3, "upper_mark_eV": -1.6}, "Pt 5d": {"electrons_per_atom": 9.3, "centre_eV": -3.82, "lower_mark_eV": -6.2, "upper_mark_eV": -2.1}, "Zn 3d": {"electrons_per_atom": 10.0, "centre_eV": -7.88, "lower_mark_eV": -8.5, "upper_mark_eV": -7.2}}, "states_at_the_fermi_level_per_eV_per_atom": 0.26, "mean_states_per_eV_per_atom_in_ranges_from_the_fermi_level": {"−1.5 to 0 eV": 0.29, "−0.3 to 0 eV": 0.26, "0 to 0.3 eV": 0.29, "0 to 1.5 eV": 0.35}, "shares_at_the_fermi_level_percent": {"Pt 5d": 15, "Mn 3d": 11, "Zn 3d": 2, "the rest": 72}, "states_at_the_fermi_level_per_eV_per_atom_of_its_element": {"Mn 3d": 0.26, "Pt 5d": 0.18, "Zn 3d": 0.006}}, "structure": {"cell": {"a": 11.617, "b": 3.826, "c": 6.083, "beta": 109.09}, "sites": [["Mn", "2a", 0, 0, 0], ["Pt", "4i", 0.4389, 0, 0.6703], ["Zn", "4i", 0.1052, 0, 0.663], ["Zn", "4i", 0.2226, 0, 0.3373], ["Zn", "4i", 0.3324, 0, 0.0018]], "relaxed_in": "r²SCAN", "starting_structure": "a calculated one from the Alexandria database"}, "ground_state": {"method": "r²SCAN", "program": "our DFT code", "energy_above_hull_meV_per_atom": 64, "magnetic_order": "ferromagnetic"}, "notes_on_the_results": {"notes": ["Within 1.5 eV of the Fermi level the density of states, per eV and atom and averaged over about 0.1 eV, is highest (0.46) at the upper end of that range. Within 1.5 eV of the Fermi level it is lowest (0.26) at −0.10 eV.", "The rest of the states lies in shells that aren't named, such as most elements' outer s, or in no orbital, as between the atoms. At the Fermi level it is so large that the named shells are a poor description. Most metals' empty p shells aren't projected on, so their neighbours' counts and shares take in part of that weight."]}, "run_times": {"this_property": ["Our DFT code, r²SCAN single point with density of states (9 atoms, 600 k-points, 3,888-point k-mesh for the density of states, spin-polarised): 1.8 min on 16 vCPUs (AMD EPYC)."]}}